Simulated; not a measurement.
{"formula": "Ca2MnCu3As4", "space_group": "P-4m2", "property": "magnetic moments under pressure", "method": {"name": "r²SCAN, from cells of slightly less and more volume with the shape and atoms relaxed, at 0 K", "program": "dft", "known_error": "In our tests of r²SCAN on three strongly magnetic metals, the net moment's fall with pressure was within 12% of the measured one in two of them, but three times too small in YFe₂, and in 29 crystals whose d ln m/d ln V was 1 or more, another meta-GGA found no magnetic order in half, and typically differed by a factor of two in the rest."}, "notes": ["The remaining notes are on the crystal's structure and ground state.", "r²SCAN can give a metal moments that are too large, or that the real one lacks, and can choose the wrong order."], "values": {"log_moment_slope_with_log_volume": 0.41, "hydrostatic_bulk_modulus_GPa": 80.6}, "structure": {"cell": {"a": 4.223, "c": 10.173}, "sites": [["Ca", "2g", 0, 0.5, 0.2604], ["Mn", "1a", 0, 0, 0], ["Cu", "1b", 0.5, 0.5, 0], ["Cu", "2g", 0, 0.5, 0.6266], ["As", "1c", 0.5, 0.5, 0.5], ["As", "1d", 0, 0, 0.5], ["As", "2g", 0, 0.5, 0.8606]], "relaxed_in": "r²SCAN", "starting_structure": "a calculated one from the Alexandria database"}, "ground_state": {"method": "r²SCAN", "program": "dft", "energy_above_hull_meV_per_atom": 29, "magnetic_order": "antiferromagnetic"}, "notes_on_the_results": {"notes": ["With 2% less and more volume (steps of 0.02 in ln V), and the shape and atoms relaxed, in the same magnetic order, the pressure changes by +1.68 and −1.54 GPa, which is a bulk modulus of 80.6 GPa. Each 1% of volume changes a by 0.36% and c by 0.29%.", "The integral of the spin density's size, which is 0.45 μB per atom, changes by −0.84% when squeezed and by +0.79% when stretched, so d ln m/d ln V is 0.41."]}, "run_times": {"this_property": ["r²SCAN relaxation in a fixed cell, 5 runs (20 atoms, 243 k-points, spin-polarised): from 36 s (1 step) to 2.4 min (4 steps) on 16 vCPUs, summing to 8.3 min."]}}